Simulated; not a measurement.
{"formula": "Ag2BeSnSe4", "space_group": "I-4", "property": "infrared spectrum", "method": {"name": "r²SCAN+rVV10, from the harmonic vibrations at Γ and the Born charges, with the response to a field in r²SCAN", "program": "dft", "known_error": "In our tests of r²SCAN on 200 measured infrared and Raman lines of 41 crystals, half of the frequencies were within 1.6% and nine in ten within 7%, soft ones worst, but no intensity was compared with a measurement."}, "notes": ["By symmetry, the optical modes are 3A, seen in Raman spectra alone; and 6B + 6E, seen in both Raman and infrared spectra.", "The lines are at their harmonic, transverse frequencies. Stability away from Γ wasn't calculated. Only some are described one by one, mostly the strongest. Intensities are areas, averaged over directions and for a mole of the formula as it's written. A relative one has the largest as 100. Brackets give the direction of the field that is absorbed. Only the main shares of the kinetic energy are given. A line with no motion named may still stretch bonds.", "The values leave out spin–orbit coupling.", "The remaining notes are on the crystal's structure and ground state.", "r²SCAN+rVV10 puts Cu's and Ag's filled d levels too high, so such a compound's gap is typically 0.6 to 1.1 eV too narrow, and can close."], "structure": {"cell": {"a": 5.966, "c": 10.841}, "sites": [["Ag", "2a", 0, 0, 0], ["Ag", "2c", 0, 0.5, 0.25], ["Be", "2b", 0, 0, 0.5], ["Sn", "2d", 0, 0.5, 0.75], ["Se", "8g", 0.216, 0.227, 0.6126]], "relaxed_in": "r²SCAN+rVV10", "starting_structure": "a calculated one from the Alexandria database"}, "values": {"infrared_active_lines": 12, "strongest_line_cm-1": 468, "its_intensity_km_per_mol": 898, "total_intensity_km_per_mol": 1907, "highest_polar_longitudinal_frequency_cm-1": 484, "lines": [{"frequency_cm-1": 23, "symmetry": "E (⊥ c)", "relative_intensity": 0, "raman_active": true, "kinetic_energy": "Ag 65%, Se 32%"}, {"frequency_cm-1": 139, "symmetry": "E (⊥ c)", "relative_intensity": 16, "raman_active": true, "kinetic_energy": "Se 54%, Ag 35%", "motion": "stretches Ag–Se"}, {"frequency_cm-1": 148, "symmetry": "B (∥ c)", "relative_intensity": 13, "raman_active": true, "kinetic_energy": "Se 66%, Ag 23%", "motion": "stretches Ag–Se"}, {"frequency_cm-1": 230, "symmetry": "E (⊥ c)", "relative_intensity": 26, "raman_active": true, "kinetic_energy": "Se 60%, Sn 39%", "motion": "stretches Sn–Se"}, {"frequency_cm-1": 234, "symmetry": "B (∥ c)", "relative_intensity": 12, "raman_active": true, "kinetic_energy": "Se 61%, Sn 39%", "motion": "stretches Sn–Se"}, {"frequency_cm-1": 434, "symmetry": "B (∥ c)", "relative_intensity": 42, "raman_active": true, "kinetic_energy": "Be 94%", "motion": "stretches Be–Se antisymmetrically"}, {"frequency_cm-1": 468, "symmetry": "E (⊥ c)", "relative_intensity": 100, "raman_active": true, "kinetic_energy": "Be 94%", "motion": "stretches Be–Se antisymmetrically"}], "all_absorbing_lines_cm-1": [23, 54, 58, 83, 139, 148, 159, 168, 230, 234, 434, 468], "their_relative_intensities": [0, 0, 0, 2, 16, 13, 2, 0, 26, 12, 42, 100]}, "ground_state": {"method": "r²SCAN+rVV10", "program": "dft", "energy_above_hull_meV_per_atom": 15, "magnetic_order": "none"}, "notes_on_the_results": {"notes": ["The Born charges, as means over directions and each element's atoms, are 1.18 for Ag, 1.77 for Be, 3.05 for Sn and −1.80 for Se."]}, "run_times": {"this_property": ["r²SCAN+rVV10 finite-difference Γ-point phonons with their ground state (8 atoms, 128 k-points): 2.7 min on 16 vCPUs (AMD EPYC).", "r²SCAN DFPT permittivity and Born charges with their ground state (8 atoms, 128 k-points, 1,008-point k-mesh for the field's response in a reduced basis): 13 min on 16 vCPUs (Intel Xeon).", "Together these used 4.3 vCPU-hours."]}}